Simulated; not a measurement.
{"material": "amorphous SiO₂/largely crystalline HfO₂ with an oxide layer of 75% Pa and 25% B", "family": "dipole layers between amorphous silica and largely crystalline hafnia", "design": {"dopant": "B", "codopant": "Pa", "share": 75}, "added_cations_1e14_per_cm2": {"B": 1.81, "Pa": 5.44}, "method": "Learned potentials made this structure. NEP89 quenched the two films, and PET-MAD relaxed them, and then, with every mass set to 25 u, melted the middle of the stack at 5000 K, held it at 3200 K for 4.5 ps, cooled it to 1400 K in 9 ps and then to 100 K, and relaxed it. r²SCAN at 500 eV (PAW, Γ point, dipole correction) then relaxed it for up to 12 steps, towards 0.12 eV/Å. Atoms tagged 0 stayed where the potentials put them, and those tagged 2 moved as one body. The undoped stacks' and crystalline oxides' values were calculated beforehand in the DFT code, with the same PAW files. A threshold shift is the vacuum step of a blank, which is the same stack with a layer of HfO₂, less this stack's.", "check_against_measurements": "This method missed its check: for six elements, differences between mean shifts were 0.32 V off, where 0.25 was allowed and predicting no change gives 0.44. That supports a large change's direction, and not its size. The other quantities are unchecked. No measured shift was compared for B. No measured shift was compared for Pa.", "limits": "There is no silicon channel, gate metal or fixed charge, and the layer was put at the interface by hand. The potentials have no explicit long-range electrostatics. PET-MAD's energies favour large dipoles more than r²SCAN's do, so it probably exaggerates differences between layers. The slab's free faces can set its gap. The melt's height is fixed by an assumed volume for each oxide, which the added thickness mostly repeats.", "note": "This is one small glass. Its step scatters from glass to glass by 0.6 to 1.2 V, depending on the layer, so only the mean of many is a prediction. A state's shares are as the DFT code divides it among the atoms, and another division would give other shares.", "zero_of_the_shifts": "The blank only adds HfO₂ to HfO₂, which should shift nothing, yet its vacuum step lies 0.26 ± 0.05 V from that of the stack with no layer, for an unknown cause. So the zero of these shifts is unsure by about that much, and those from the blank were mostly more negative than the measured ones. This layer's mean shift is negative from the blank and positive from the stack with no layer, so the calculation doesn't show which way it moves a threshold.", "threshold_shift_of_all_cells_V": {"mean": -0.244, "standard_error": 0.064, "cells": 126, "mean_from_the_stack_with_no_layer": 0.022}, "r2SCAN": {"vacuum_step_hafnia_less_silica_eV": -2.374, "slab_gap_eV": 2.409, "highest_filled_state_shares": {"Si": 0.01, "O": 0.94, "Hf": 0.03, "Pa": 0.01, "B": 0.0}, "lowest_empty_state_shares": {"Si": 0.0, "O": 0.1, "Hf": 0.01, "Pa": 0.88, "B": 0.0}, "threshold_shift_V": 0.579, "largest_force_left_eV_per_angstrom": 0.624, "dopants": {"B": {"effective_coordination_number": 3.5, "oxygen_bond_angstrom": 1.424, "share_of_its_oxygens_on_Si": 0.14, "share_of_its_oxygens_on_Hf": 0.86}, "Pa": {"effective_coordination_number": 4.91, "oxygen_bond_angstrom": 2.15, "share_of_its_oxygens_on_Si": 0.07, "share_of_its_oxygens_on_Hf": 0.89}}, "Si_O_Si_bridges": 44, "oxygens_on_one_Si": 8, "O_O_bonds": 0}, "structure_from_the_learned_potentials": {"cell_angstrom": [10.5, 10.5, 30.0], "elements": "Si O O Si O O Si O O O O O O O O O O O Si Si O Si O O O O Si Si O O Si O O Si Si O Si O Si Si O O O O Si Si O O O O O O O Si Si O O O Si Si Si O O Si O O O Si O O O Si O O O O Hf O O O O Hf O O O O Hf O O O O O O Hf O Hf O O Hf O O O O Hf Hf Hf Hf Hf O Hf Hf Hf Hf O Hf Hf Hf O Hf O O O O Hf O Hf O O O O O O O O O O Hf O O Hf O Hf O O O Pa O O O Pa O O O O O O B O Pa O Pa O B O O O Pa O O Pa", "tags": "00100110100011011001000010011011101100100111100001101101110010010111010111121121111211222212122221221222112121112122112211122111221212221122211211111111111111111111111111", "positions_angstrom": [[9.808, 4.388, 6.287], [6.827, 3.411, 8.081], [9.482, 6.607, 12.422], [0.954, 9.727, 6.734], [6.502, 7.398, 5.738], [5.017, 6.803, 10.074], [3.003, 4.506, 9.459], [2.878, 5.903, 8.643], [8.536, 7.587, 10.069], [0.759, 0.532, 5.749], [5.803, 4.938, 6.29], [9.678, 7.114, 7.742], [5.347, 5.963, 12.551], [3.818, 1.671, 11.767], [9.866, 4.404, 7.902], [2.881, 8.231, 9.561], [8.393, 8.865, 12.296], [4.779, 7.23, 7.575], [6.358, 0.833, 6.722], [9.915, 1.55, 10.901], [8.28, 4.0, 5.893], [10.03, 7.358, 6.179], [0.396, 3.266, 5.794], [7.738, 0.859, 7.621], [6.152, 4.471, 10.453], [0.888, 8.255, 6.053], [6.811, 3.658, 6.484], [9.384, 7.918, 11.438], [2.48, 9.923, 11.507], [4.859, 0.7, 7.438], [10.461, 4.09, 9.364], [2.733, 7.49, 12.115], [6.396, 2.378, 12.557], [3.263, 0.778, 7.873], [5.808, 3.332, 9.346], [3.541, 4.839, 10.972], [3.914, 7.117, 8.919], [10.159, 9.804, 7.756], [5.456, 1.447, 11.601], [6.037, 6.415, 6.934], [4.265, 3.652, 8.9], [3.739, 10.316, 15.787], [5.871, 1.882, 10.068], [1.568, 3.786, 9.358], [5.057, 5.503, 11.052], [0.844, 1.93, 6.599], [7.196, 6.24, 8.092], [6.655, 10.052, 5.741], [10.175, 5.834, 5.612], [1.031, 1.469, 11.169], [10.168, 5.271, 10.436], [2.39, 1.992, 7.162], [0.424, 8.351, 11.008], [2.573, 0.927, 10.989], [7.415, 8.677, 6.136], [4.662, 6.464, 15.506], [9.648, 2.909, 10.082], [3.06, 0.955, 9.447], [9.21, 0.554, 8.268], [8.287, 7.394, 8.51], [1.15, 4.678, 14.234], [6.299, 2.237, 5.878], [8.869, 8.301, 5.491], [2.084, 8.442, 11.011], [10.222, 1.77, 7.799], [8.351, 4.213, 12.308], [5.822, 10.412, 11.946], [7.956, 2.733, 12.897], [7.6, 8.695, 7.778], [9.266, 0.431, 9.89], [2.43, 9.941, 7.402], [9.694, 5.071, 11.991], [2.33, 7.785, 16.115], [1.922, 2.808, 17.339], [4.478, 1.098, 19.03], [6.34, 8.991, 24.498], [1.097, 6.467, 16.868], [2.621, 10.417, 20.832], [2.842, 8.994, 24.499], [4.978, 4.184, 18.787], [3.392, 7.947, 20.41], [6.651, 9.211, 13.239], [8.795, 3.502, 16.934], [4.587, 6.588, 22.495], [7.865, 5.397, 18.601], [6.501, 4.553, 16.542], [4.585, 2.591, 24.071], [9.838, 6.552, 24.456], [1.088, 9.313, 22.686], [2.838, 3.739, 24.509], [6.093, 7.637, 20.078], [6.336, 1.298, 24.442], [7.248, 10.319, 14.664], [2.839, 10.428, 22.966], [1.081, 1.343, 22.486], [6.34, 10.429, 22.969], [4.584, 1.338, 22.486], [8.124, 2.741, 14.496], [9.84, 10.433, 22.972], [9.84, 8.996, 24.504], [8.727, 1.57, 18.584], [4.59, 9.311, 22.68], [8.089, 1.342, 22.49], [4.59, 7.845, 24.076], [10.446, 2.626, 17.813], [8.499, 10.217, 19.588], [1.086, 2.591, 24.076], [7.936, 6.499, 20.279], [6.333, 3.739, 24.499], [0.899, 5.016, 19.916], [7.16, 3.412, 18.258], [3.887, 6.811, 13.559], [8.091, 7.845, 24.077], [4.936, 8.505, 14.17], [6.337, 5.179, 22.975], [2.837, 5.18, 22.982], [4.549, 6.206, 20.082], [6.199, 5.245, 20.899], [1.089, 7.847, 24.081], [9.837, 1.3, 24.447], [2.509, 5.003, 16.666], [1.324, 0.886, 18.596], [0.282, 4.764, 18.009], [9.839, 5.182, 22.983], [8.092, 6.591, 22.494], [4.566, 5.029, 16.868], [10.115, 0.062, 20.765], [6.7, 10.353, 20.55], [8.089, 4.065, 22.689], [8.093, 9.314, 22.684], [1.343, 6.822, 18.936], [2.839, 6.552, 24.452], [0.113, 5.539, 15.247], [2.834, 1.297, 24.437], [1.088, 4.066, 22.694], [6.342, 6.549, 24.447], [4.241, 8.324, 16.329], [4.368, 6.702, 18.098], [4.584, 4.062, 22.684], [8.087, 2.593, 24.076], [9.836, 3.742, 24.508], [1.183, 1.483, 20.462], [2.851, 5.24, 20.754], [1.085, 6.594, 22.498], [8.776, 8.236, 19.914], [1.57, 8.797, 19.727], [3.111, 9.374, 18.198], [9.641, 7.408, 16.955], [7.578, 6.885, 15.05], [3.238, 1.06, 17.19], [2.456, 5.544, 13.982], [8.461, 9.517, 17.562], [3.846, 3.151, 16.149], [10.159, 1.268, 16.263], [0.346, 4.344, 12.878], [0.189, 3.08, 19.869], [9.534, 8.653, 17.532], [2.818, 2.68, 20.592], [8.139, 1.111, 16.085], [6.47, 1.89, 17.092], [4.8, 2.754, 20.491], [5.607, 9.236, 17.603], [2.435, 3.601, 16.214], [9.753, 5.531, 20.833], [9.002, 1.628, 12.241], [1.596, 3.368, 15.075], [8.366, 5.542, 16.035], [0.16, 9.122, 18.193], [6.723, 2.654, 20.113], [5.007, 9.424, 19.53]]}, "structure_after_r2SCAN": {"cell_angstrom": [10.5, 10.5, 30.0], "elements": "Si O O Si O O Si O O O O O O O O O O O Si Si O Si O O O O Si Si O O Si O O Si Si O Si O Si Si O O O O Si Si O O O O O O O Si Si O O O Si Si Si O O Si O O O Si O O O Si O O O O Hf O O O O Hf O O O O Hf O O O O O O Hf O Hf O O Hf O O O O Hf Hf Hf Hf Hf O Hf Hf Hf Hf O Hf Hf Hf O Hf O O O O Hf O Hf O O O O O O O O O O Hf O O Hf O Hf O O O Pa O O O Pa O O O O O O B O Pa O Pa O B O O O Pa O O Pa", "tags": "00100110100011011001000010011011101100100111100001101101110010010111010111121121111211222212122221221222112121112122112211122111221212221122211211111111111111111111111111", "positions_angstrom": [[9.808, 4.388, 6.287], [6.827, 3.411, 8.081], [9.539, 6.7, 12.39], [0.954, 9.727, 6.734], [6.502, 7.398, 5.738], [5.0, 6.802, 10.08], [3.009, 4.505, 9.451], [2.878, 5.903, 8.643], [8.544, 7.596, 10.069], [0.759, 0.532, 5.749], [5.803, 4.938, 6.29], [9.678, 7.114, 7.742], [5.311, 6.037, 12.554], [3.898, 1.647, 11.783], [9.866, 4.404, 7.902], [2.904, 8.265, 9.515], [8.563, 9.011, 12.255], [4.779, 7.23, 7.575], [6.358, 0.833, 6.722], [9.972, 1.576, 10.87], [8.28, 4.0, 5.893], [10.03, 7.358, 6.179], [0.396, 3.266, 5.794], [7.738, 0.859, 7.621], [6.131, 4.478, 10.468], [0.888, 8.255, 6.053], [6.811, 3.658, 6.484], [9.444, 7.995, 11.378], [2.52, 9.941, 11.497], [4.859, 0.7, 7.438], [10.508, 4.107, 9.35], [2.716, 7.509, 12.049], [6.448, 2.502, 12.495], [3.263, 0.778, 7.873], [5.809, 3.34, 9.347], [3.523, 4.834, 10.973], [3.914, 7.117, 8.919], [10.159, 9.804, 7.756], [5.546, 1.46, 11.602], [6.037, 6.415, 6.934], [4.265, 3.652, 8.9], [4.021, 10.828, 15.642], [5.902, 1.884, 10.054], [1.597, 3.756, 9.3], [5.03, 5.509, 11.066], [0.844, 1.93, 6.599], [7.196, 6.24, 8.092], [6.655, 10.052, 5.741], [10.175, 5.834, 5.612], [1.084, 1.5, 11.172], [10.349, 5.282, 10.467], [2.39, 1.992, 7.162], [0.461, 8.403, 10.902], [2.632, 0.949, 10.992], [7.415, 8.677, 6.136], [4.824, 6.852, 15.393], [9.689, 2.937, 10.068], [3.093, 0.969, 9.448], [9.21, 0.554, 8.268], [8.287, 7.394, 8.51], [1.199, 5.084, 14.377], [6.299, 2.237, 5.878], [8.869, 8.301, 5.491], [2.105, 8.486, 10.945], [10.222, 1.77, 7.799], [8.463, 4.292, 12.189], [6.042, 10.491, 12.022], [8.015, 2.834, 12.77], [7.6, 8.695, 7.778], [9.3, 0.448, 9.891], [2.43, 9.941, 7.402], [9.813, 5.163, 12.002], [2.591, 8.243, 15.876], [2.249, 3.422, 17.671], [4.722, 1.644, 18.731], [6.772, 9.528, 24.252], [1.269, 7.156, 16.823], [3.054, 10.956, 20.6], [3.274, 9.53, 24.254], [5.369, 4.724, 18.633], [3.844, 8.535, 20.171], [6.925, 9.328, 13.365], [9.014, 4.162, 16.648], [5.019, 7.125, 22.249], [8.139, 6.08, 18.303], [6.726, 5.134, 16.319], [5.017, 3.127, 23.826], [10.27, 7.089, 24.21], [1.521, 9.849, 22.44], [3.271, 4.275, 24.263], [6.51, 8.229, 19.86], [6.768, 1.834, 24.196], [7.532, 10.573, 14.692], [3.271, 10.964, 22.72], [1.513, 1.879, 22.241], [6.773, 10.965, 22.724], [5.017, 1.874, 22.24], [8.215, 2.894, 14.363], [10.272, 10.969, 22.726], [10.272, 9.532, 24.258], [8.996, 2.262, 18.397], [5.022, 9.847, 22.434], [8.521, 1.878, 22.244], [5.022, 8.381, 23.83], [10.654, 3.327, 17.494], [8.824, 10.884, 19.505], [1.518, 3.127, 23.83], [8.344, 7.11, 20.05], [6.766, 4.276, 24.253], [1.289, 5.519, 19.72], [7.46, 3.986, 18.063], [3.943, 7.053, 13.512], [8.524, 8.381, 23.831], [5.013, 8.821, 14.064], [6.769, 5.715, 22.729], [3.27, 5.716, 22.736], [4.977, 6.761, 19.896], [6.68, 5.831, 20.661], [1.522, 8.383, 23.835], [10.269, 1.836, 24.201], [2.701, 5.621, 16.796], [1.706, 1.157, 18.461], [0.445, 5.438, 17.883], [10.271, 5.719, 22.737], [8.524, 7.127, 22.248], [4.773, 5.49, 16.759], [10.532, 0.607, 20.527], [7.0, 10.939, 20.378], [8.522, 4.601, 22.443], [8.525, 9.85, 22.438], [1.748, 7.367, 18.876], [3.271, 7.088, 24.207], [0.283, 6.186, 15.203], [3.267, 1.834, 24.191], [1.52, 4.602, 22.448], [6.774, 7.085, 24.201], [4.502, 8.769, 16.134], [4.75, 7.228, 17.928], [5.016, 4.598, 22.438], [8.519, 3.129, 23.83], [10.268, 4.278, 24.263], [1.58, 2.074, 20.202], [3.312, 5.766, 20.541], [1.517, 7.13, 22.253], [9.177, 8.879, 19.718], [1.936, 9.397, 19.518], [3.449, 9.848, 17.989], [9.702, 7.986, 16.768], [7.615, 7.601, 14.79], [3.402, 1.559, 16.998], [2.62, 5.678, 14.047], [8.879, 10.193, 17.528], [3.881, 3.678, 16.086], [10.385, 1.791, 16.163], [0.387, 4.556, 13.084], [0.504, 3.602, 19.631], [9.843, 9.213, 17.384], [3.147, 3.257, 20.529], [8.351, 1.543, 15.972], [6.743, 2.492, 16.977], [5.118, 3.263, 20.286], [5.963, 9.7, 17.376], [2.562, 4.214, 16.478], [10.138, 6.072, 20.591], [9.052, 1.688, 12.204], [1.445, 3.945, 15.559], [8.468, 6.275, 15.909], [0.654, 9.42, 17.785], [7.031, 3.196, 19.934], [5.352, 9.932, 19.278]]}, "run_times": ["melt and quench of 2 cells with the learned potential PET-MAD, 64 runs (170 atoms): 2,174 to 5,826 s each on 4 vCPUs (AMD EPYC, Intel Xeon).", "r²SCAN relaxation, 128 runs (170 atoms): 224 to 2,794 s each on 16 vCPUs (AMD EPYC, Intel Xeon).", "HSE06 single point, 4 runs (170 atoms): 547 to 1,471 s each on 16 vCPUs (AMD EPYC, Intel Xeon)."]}